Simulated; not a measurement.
{"formula": "K2PdTeSe", "space_group": "Imm2", "property": "Bader charges", "method": {"name": "r²SCAN+rVV10, with Bader's analysis of the density", "program": "our DFT code", "known_error": "In our tests on over 100 crystals, our DFT code's and VASP's mean charges of an element differed by 0.01 e in the median, and by about 0.3 e at most, in perchlorates, where our DFT code's match a calculation with all the electrons."}, "notes": ["A Bader charge is not an oxidation state: in a salt it's usually smaller, and in an alloy it also counts how the atoms share the space.", "Our own script averages the atoms' charges, and gives any maximum of the density on a bond between two like atoms of a non-metal or metalloid to those atoms.", "The values leave out spin–orbit coupling.", "The remaining notes are on the crystal's structure and ground state.", "Without spin–orbit coupling, a narrow gap in r²SCAN+rVV10 of a compound of Sb, Te, Hg or Tl can be too wide as well as too narrow.", "With spin–orbit coupling a gap in r²SCAN+rVV10 is usually too narrow, so it needn't be nearer the real one than the gap without."], "structure": {"cell": {"a": 3.868, "b": 9.914, "c": 7.62}, "sites": [["K", "4d", 0, 0.1971, 0], ["Pd", "2a", 0, 0, 0.4733], ["Te", "2b", 0, 0.5, 0.2066], ["Se", "2b", 0, 0.5, 0.7603]], "relaxed_in": "r²SCAN+rVV10", "starting_structure": "a calculated one from the Open Quantum Materials Database"}, "values": {"mean_charges_e": {"K": 0.79, "Pd": -0.11, "Te": -0.61, "Se": -0.85}, "mean_basin_volumes_Å3": {"K": 22.0, "Pd": 24.5, "Te": 41.8, "Se": 35.8}}, "ground_state": {"method": "r²SCAN+rVV10", "program": "our DFT code", "energy_above_hull_meV_per_atom": 14, "magnetic_order": "none"}, "run_times": {"this_property": ["Our DFT code, r²SCAN+rVV10 single point with Bader charges (5 atoms, 288 k-points): 29 s on 4 vCPUs (Intel Xeon)."]}}